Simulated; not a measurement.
{"formula": "LiLuOSe", "space_group": "P4/nmm", "property": "effective masses", "method": {"name": "r²SCAN without spin–orbit coupling or phonons, as the bare bands' conductivity masses, averaged over each edge's carriers at 300 K", "program": "The DFT code and BoltzTraP2 26.3.1", "known_error": "In our tests against HSE06 with spin–orbit coupling, r²SCAN's mean masses were 8% off for the electrons of 12 semiconductors and 13% off for the holes of nine, which were mostly too light."}, "notes": ["A carrier's mass is the harmonic mean over directions.", "The distance to the next band is the least at one k-point, among the states within 0.1 eV of the edge.", "r²SCAN puts lutetium's filled 4f level too high, so it may form the valence top here or mix into it, where a real crystal's doesn't.", "Coordinates of k are in the reciprocal axes of the conventional cell.", "The remaining notes are on the crystal's structure and ground state.", "The gap in r²SCAN is typically 20 to 30% too narrow, by our tests."], "caution": "Some of these results are doubtful; see the notes after them.", "values": {"electron_mass_mₑ": 0.8, "electron_masses_by_direction_mₑ": {"in the ab plane": 0.59, "along c": 2.6}, "electron_density_of_states_mass_mₑ": 0.96, "effective_density_of_conduction_states_at_300_K_per_cm3": 2.4e+19, "conduction_bottom_at": "Γ", "distance_to_the_next_conduction_band_eV": 0.0, "hole_mass_mₑ": 0.68, "hole_masses_by_direction_mₑ": {"in the ab plane": 0.5, "along c": 2.3}, "hole_density_of_states_mass_mₑ": 3.2, "effective_density_of_valence_states_at_300_K_per_cm3": 1.4e+20, "valence_top_at": "near k = (0.3, 0, 0)", "distance_to_the_next_valence_band_eV": 0.0}, "structure": {"origin_choice": 2, "cell": {"a": 3.833, "c": 8.824}, "sites": [["Li", "2a", 0.75, 0.25, 0], ["Lu", "2c", 0.25, 0.25, 0.3788], ["O", "2b", 0.75, 0.25, 0.5], ["Se", "2c", 0.25, 0.25, 0.8164]], "relaxed_in": "r²SCAN", "starting_structure": "a calculated one from the Open Quantum Materials Database"}, "ground_state": {"method": "r²SCAN", "program": "dft", "energy_above_hull_meV_per_atom": 53, "magnetic_order": "none"}, "notes_on_the_results": {"notes": ["With spin–orbit coupling the valence top is at Γ, so the holes' masses may differ from these."]}, "run_times": {"this_property": ["r²SCAN single point with band energies, 3 runs (8 atoms, 72 k-points): from 7 s (bands at 1 k-point) to 25 s (bands at 191 k-points) on 4 vCPUs (Intel Xeon), summing to 49 s.", "r²SCAN single point with band energies, 4 runs (8 atoms, 72 k-points): from 7 s to 10 s (both of those: bands at 320 k-points) on 16 vCPUs, summing to 34 s.", "BoltzTraP2, band interpolation and Boltzmann transport (8 atoms, 5 bands, 712 irreducible k-points): 20 s on 4 vCPUs (AMD EPYC).", "Together these used 14 vCPU-minutes."]}}